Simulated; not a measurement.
{"formula": "Rh2In3", "space_group": "P-3m1", "property": "plasma frequency and Fermi velocity", "method": {"name": "r²SCAN", "program": "The DFT code and BoltzTraP2 26.3.1", "known_error": "In our tests on 28 metals, its plasma frequencies missed the measured ones by 13% in the median and were mostly too high, most of all in the magnets Fe and FeSn, at 1.7 and 2.6 times the measured."}, "notes": ["BoltzTraP2 interpolated the bands from 606 irreducible k-points. The sums over the Fermi surface are at 300 K, without spin–orbit coupling. The plasma frequency is Drude's, unscreened. All electrons are taken to have one mean free path λ, which isn't calculated. Correlations that make electrons heavier are left out."], "values": {"plasma_frequency_eV": 5.6, "rms_fermi_velocity_1e5_m_per_s": 5.97, "resistivity_times_mean_free_path_1e-16_ohm_m2": 10.1, "lowest_plasma_frequency_eV": 5.12, "highest_plasma_frequency_eV": 5.82, "resistivity_times_mean_free_path_along_best_axis_1e-16_ohm_m2": 9.19, "resistivity_times_mean_free_path_along_worst_axis_1e-16_ohm_m2": 12.6}, "structure": {"cell": {"a": 4.487, "c": 5.496}, "sites": [["Rh", "2d", "1/3", "2/3", 0.1499], ["In", "1a", 0, 0, 0], ["In", "2d", "1/3", "2/3", 0.6465]], "relaxed_in": "r²SCAN", "starting_structure": "a calculated one from the Alexandria database"}, "ground_state": {"method": "r²SCAN", "program": "dft", "energy_above_hull_meV_per_atom": 19, "magnetic_order": "none"}, "notes_on_the_results": {"notes": ["The plasma frequency is 5.82 eV in the ab plane and 5.12 along c, with a root mean square of 5.60.", "The resistivity times λ is 9.19 × 10⁻¹⁶ Ω m² in the ab plane and 12.6 along c, with a harmonic mean of 10.1."]}, "run_times": {"this_property": ["r²SCAN single point with band energies, 4 runs (5 atoms, 525 k-points): from 9 s (bands at 101 k-points) to 16 s (bands at 320 k-points) on 4 vCPUs (AMD EPYC), summing to 54 s.", "r²SCAN single point with band energies (5 atoms, 525 k-points, bands at 606 k-points): 9 s on 16 vCPUs (AMD EPYC).", "BoltzTraP2, band interpolation and Boltzmann transport, 3 runs (5 atoms, 4 bands): from 8 s (231 irreducible k-points) to 9 s (606 irreducible k-points) on 4 vCPUs (Intel Xeon), summing to 26 s.", "Together these used 7.7 vCPU-minutes."]}}